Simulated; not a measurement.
{"formula": "TaCo2Rh", "space_group": "P4/mmm", "property": "Bader charges", "method": {"name": "r²SCAN, with Bader's analysis of the density", "program": "our DFT code", "known_error": "In our tests on over 100 crystals, our DFT code's and VASP's mean charges of an element differed by 0.01 e in the median, and by about 0.3 e at most, in perchlorates, where our DFT code's match a calculation with all the electrons."}, "notes": ["A Bader charge is not an oxidation state: in a salt it's usually smaller, and in an alloy it also counts how the atoms share the space.", "Our own script averages the atoms' charges, and gives any maximum of the density on a bond between two like atoms of a non-metal or metalloid to those atoms.", "Electrons between the atoms, as in an electride, count as an atom's unless the density has a maximum there.", "The values leave out spin–orbit coupling.", "The remaining notes are on the crystal's structure and ground state.", "r²SCAN puts the magnetic metals Cr, Fe and Co too low in energy beside many of their compounds, so one that has been made can seem unstable, most of all where that element is among its competing phases.", "r²SCAN can give a metal moments that are too large, or that the real one lacks, and can choose the wrong order."], "structure": {"cell": {"a": 3.701, "c": 3.782}, "sites": [["Ta", "1a", 0, 0, 0], ["Co", "2e", 0, 0.5, 0.5], ["Rh", "1c", 0.5, 0.5, 0]], "relaxed_in": "r²SCAN", "starting_structure": "a calculated one from the Alexandria database"}, "values": {"mean_charges_e": {"Ta": 1.37, "Co": -0.23, "Rh": -0.92}, "mean_basin_volumes_Å3": {"Ta": 12.4, "Co": 11.7, "Rh": 15.9}}, "ground_state": {"method": "r²SCAN", "program": "our DFT code", "energy_above_hull_meV_per_atom": 27, "magnetic_order": "ferromagnetic"}, "run_times": {"this_property": ["Our DFT code, r²SCAN single point with Bader charges (4 atoms, 3,888 k-points, spin-polarised): 97 s on 4 vCPUs (AMD EPYC)."]}}